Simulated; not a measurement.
{"formula": "MnSeO3", "space_group": "Pnma", "property": "band gap and magnetic moments under pressure", "method": {"name": "r²SCAN+U (U = 1.7 eV on Mn), from cells of slightly less and more volume with the shape and atoms relaxed, at 0 K", "program": "dft", "known_error": "In our tests of r²SCAN on nine mostly stiff crystals without moments, the gap's dE/d ln V was on average 1.0 eV from the measured one and its dE/dP 7 meV per GPa, though a soft crystal's error per GPa can be many times that, and those tests say nothing of a magnet's slopes."}, "notes": ["The remaining notes are on the crystal's structure and ground state.", "A real form can lie above another if it is made at high pressure or temperature. DFT can also misrank two forms, as r²SCAN puts rutile above anatase, and hcp Co above bcc.", "In our tests on oxides of divalent Mn or Ni, the gap in r²SCAN with a U was mostly too narrow, by up to 1.8 eV.", "r²SCAN+U can choose the wrong magnetic order, or give one to a crystal that really has none."], "structure": {"cell": {"a": 6.115, "b": 7.88, "c": 5.153}, "sites": [["Mn", "4a", 0, 0, 0], ["Se", "4c", 0.0258, 0.25, 0.4823], ["O", "4c", 0.077, 0.25, 0.8097], ["O", "8d", 0.1804, 0.0828, 0.3673]], "relaxed_in": "r²SCAN+U (U = 1.7 eV on Mn)", "starting_structure": "a calculated one from the Materials Project"}, "values": {"gap_slope_with_pressure_meV_per_GPa": -47.8, "gap_slope_with_log_volume_eV": 4.17, "least_direct_gap_slope_with_log_volume_eV": 4.21, "log_moment_slope_with_log_volume": 0.09, "hydrostatic_bulk_modulus_GPa": 87.3}, "ground_state": {"method": "r²SCAN+U", "program": "dft", "energy_above_hull_meV_per_atom": 10, "band_gap_eV": 3.73, "magnetic_order": "antiferromagnetic"}, "notes_on_the_results": {"notes": ["With 2% less and more volume (steps of 0.02 in ln V), and the shape and atoms relaxed, in the same magnetic order, the pressure changes by +1.83 and −1.66 GPa, which is a bulk modulus of 87.3 GPa. Each 1% of volume changes a by 0.39%, b by 0.42% and c by 0.19%.", "The r²SCAN+U gap changes by −87 meV when squeezed and by +80 meV when stretched, so dE/d ln V is 4.17 eV and dE/dP is −47.8 meV per GPa.", "The least direct gap changes by −88 meV when squeezed and by +81 meV when stretched, so its dE/d ln V is 4.21 eV and its dE/dP is −48.2 meV per GPa.", "The integral of the spin density's size, which is 0.97 μB per atom, changes by −0.18% when squeezed and by +0.17% when stretched, so d ln m/d ln V is 0.09.", "The remaining notes are on the crystal's structure and ground state.", "The crystal lies 10 meV per atom above another structure of this formula, a measured one (COD 7008301) in space group P2_1/c."]}, "run_times": {"this_property": ["r²SCAN+U relaxation in a fixed cell, 6 runs (20 atoms, 160 k-points, spin-polarised): from 30 s (2 steps) to 2.2 min (5 steps) on 16 vCPUs (Intel Xeon), summing to 7.0 min.", "r²SCAN+U single point with band energies, 3 runs (20 atoms, 160 k-points, bands at 56 k-points, spin-polarised): 25 to 46 s each on 16 vCPUs (Intel Xeon), summing to 1.8 min.", "Together these used 2.3 vCPU-hours."]}}